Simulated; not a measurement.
{"formula": "Mn7Co", "space_group": "Im-3m", "property": "plasma frequency and Fermi velocity", "method": {"name": "r²SCAN", "program": "The DFT code and BoltzTraP2 26.3.1", "known_error": "In our tests on 28 metals, its plasma frequencies missed the measured ones by 13% in the median and were mostly too high, most of all in the magnets Fe and FeSn, at 1.7 and 2.6 times the measured."}, "notes": ["BoltzTraP2 interpolated the bands from 84 irreducible k-points. The sums over the Fermi surface are at 300 K, without spin–orbit coupling. The plasma frequency is Drude's, unscreened. All electrons are taken to have one mean free path λ, which isn't calculated. Correlations that make electrons heavier are left out.", "These are the figures of the magnetic order that is given, and can change much with that order.", "The remaining notes are on the crystal's structure and ground state.", "r²SCAN puts the magnetic metals Cr, Fe and Co too low in energy beside many of their compounds, so one that has been made can seem unstable, most of all where that element is among its competing phases.", "A non-collinear magnetic order, of which none was calculated, may be lower.", "r²SCAN can give a metal moments that are too large, or that the real one lacks, and can choose the wrong order.", "r²SCAN's large moments on Mn made several metals' volumes over 5% too large in our tests."], "caution": "The crystal's structure or ground state is in some doubt; see the notes after the results.", "structure": {"cell": {"a": 6.062}, "sites": [["Mn", "6b", 0, 0.5, 0.5], ["Mn", "8c", 0.25, 0.25, 0.25], ["Co", "2a", 0, 0, 0]], "relaxed_in": "r²SCAN", "starting_structure": "a calculated one from the Alexandria database"}, "values": {"plasma_frequency_eV": 4.21, "rms_fermi_velocity_1e5_m_per_s": 3.29, "resistivity_times_mean_free_path_1e-16_ohm_m2": 10.1, "spin_polarisation_of_current_percent": 15}, "ground_state": {"method": "r²SCAN", "program": "dft", "energy_above_hull_meV_per_atom": 66, "magnetic_order": "ferrimagnetic"}, "notes_on_the_results": {"notes": ["The mean plasma frequency is 3.20 eV for the majority spin and 2.74 eV for the minority spin, which add in squares. In these sums the two spins have 0.52 and 0.36 states per eV and atom, with root-mean-square velocities of 3.25 and 3.34 × 10⁵ m/s. With one relaxation time, the current's spin polarisation is 15%, in favour of the majority spin.", "The remaining notes are on the crystal's structure and ground state.", "The crystal's relaxation moved far from the starting structure.", "The crystal's relaxation began in space group Fm-3m with 8 atoms in the primitive cell, and didn't keep that symmetry."]}, "run_times": {"this_property": ["r²SCAN single point with band energies (8 atoms, 10×10×10 k-mesh, bands at 35 k-points, spin-polarised): 17 s on 4 vCPUs (AMD EPYC).", "r²SCAN single point with band energies, 2 runs (8 atoms, 10×10×10 k-mesh, spin-polarised): 17 s (bands at 320 k-points) and 21 s (bands at 84 k-points) on 16 vCPUs.", "BoltzTraP2, band interpolation and Boltzmann transport, 2 runs (8 atoms, 12 bands): 9 s (84 irreducible k-points) and 10 s (35 irreducible k-points) on 4 vCPUs (AMD EPYC).", "Together these used 13 vCPU-minutes."]}}